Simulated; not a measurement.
{"formula": "KGeIO6", "space_group": "P312", "property": "orbital make-up of the electronic states", "method": {"name": "r²SCAN, with Löwdin's projections of the states", "program": "our DFT code", "known_error": "In our tests on 61 crystals, our DFT code and VASP agreed within 0.05 eV on a centre and 1 point on a share nine times in ten, but another choice of orbitals often changes a share by 10 to 60% of itself, and typically moves a centre by 0.1 eV, or by 0.3 for an early metal's d and 0.7 for a metal's p."}, "notes": ["Our DFT code projects the states on free atoms' orbitals, made orthogonal by Löwdin's method, and our own script averages over energy, so counts and shares are approximate.", "A shell's centre is the mean energy of the middle 80% of its filled states, over all its element's atoms, and its marks are the means around their 10% and 90% points. Its count includes its share of the bonds, so a formally empty shell has one too.", "What a shell has below the lowest energy that is counted, as in the 2s bands of N, O and F, is left out, so its count can be short.", "Energies are from the valence-band top, and states are counted down to −12 eV, or −17 for K 3p and Ge 4s. A shell may have gaps between its marks, so its centre is a mean and needn't be a level. Weight in a distant band can pull a mark far out, and the centre too.", "The shares of the highest filled and the lowest empty state are means over any states that are degenerate with them. Those within 0.3 eV can differ, since a flatter band nearby can outweigh that state.", "These states are calculated without spin–orbit coupling, which would split I 5p.", "The remaining notes are on the crystal's structure and ground state.", "The gap in r²SCAN is typically 20 to 30% too narrow, by our tests."], "caution": "Some of these results are doubtful; see the notes after them.", "structure": {"cell": {"a": 5.028, "c": 6.05}, "sites": [["K", "1a", 0, 0, 0], ["Ge", "1d", "1/3", "2/3", 0.5], ["I", "1f", "2/3", "1/3", 0.5], ["O", "6l", 0.3822, 0.002, 0.6764]], "relaxed_in": "r²SCAN", "starting_structure": "a calculated one, made by putting other elements into a structure from the Materials Project or the Crystallography Open Database and relaxing it with the learned potential PET-OMat"}, "values": {"filled_shells": {"K 3p": {"electrons_per_atom": 6.0, "centre_eV": -9.93, "lower_mark_eV": -10.0, "upper_mark_eV": -9.8}, "Ge 4s": {"electrons_per_atom": 0.6, "centre_eV": -7.27, "lower_mark_eV": -11.1, "upper_mark_eV": -5.7}, "Ge 4p": {"electrons_per_atom": 1.0, "centre_eV": -4.11, "lower_mark_eV": -7.0, "upper_mark_eV": -2.3}, "I 5p": {"electrons_per_atom": 1.5, "centre_eV": -5.57, "lower_mark_eV": -6.5, "upper_mark_eV": -4.2}, "O 2p": {"electrons_per_atom": 4.9, "centre_eV": -1.91, "lower_mark_eV": -5.8, "upper_mark_eV": -0.1}}, "shares_within_0.3_eV_of_the_valence_band_top_percent": {"O 2p": 98, "the rest": 2}, "shares_within_0.3_eV_of_the_conduction_band_bottom_percent": {"O 2p": 49, "Ge 4s": 4, "the rest": 47}, "shares_of_the_highest_filled_state_percent": {"O 2p": 98, "the rest": 2}, "shares_of_the_lowest_empty_state_percent": {"O 2p": 44, "Ge 4s": 5, "the rest": 51}}, "ground_state": {"method": "r²SCAN", "program": "our DFT code", "energy_above_hull_meV_per_atom": 6, "magnetic_order": "none"}, "notes_on_the_results": {"notes": ["The highest energy at which K 3p holds most of the states is −9.69 eV, and the next band begins 2.55 eV above that.", "The rest of the states lies in shells that aren't named, such as most elements' outer s, or in no orbital, as between the atoms. At the conduction-band bottom it is so large that the named shells are a poor description. Most metals' empty p shells aren't projected on, so their neighbours' counts and shares take in part of that weight."]}, "run_times": {"this_property": ["Our DFT code, r²SCAN single point with density of states (9 atoms, 144 k-points, 1,521-point k-mesh for the density of states): 24 s on 16 vCPUs (Intel Xeon)."]}}